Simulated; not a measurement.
{"formula": "La2O(CN2)2", "space_group": "C2/c", "property": "surface energy and band edges", "of": {"face": "(2 0 -1)", "termination": "La, with N at 0.20 Å beneath it as cut"}, "method": {"name": "r²SCAN on a slab, with HSE06 for the band edges that are marked so", "program": "dft", "known_error": "In our tests on ten faces, ionisation energies were on average 0.4 eV off in HSE06 and 0.8 in r²SCAN, and up to 1.1 and 1.7 too low (MgO), and seven faces' affinities 0.3 and 0.4 eV off on average, and up to 0.9 and 1.2; the surface energy is untested."}, "notes": ["The cut breaks 12.2 La–N (2.66 to 2.76 Å) and 4.1 La–O (2.45 Å) bonds per nm², for the two new faces together.", "The slab is bare and stoichiometric. A learned potential (PET-OMat) chose its cut and starting positions, from which r²SCAN relaxed it, with its middle held. A reconstruction may have been missed.", "The remaining notes are on the crystal's structure and ground state.", "The gap in r²SCAN is typically 20 to 30% too narrow, by our tests."], "structure": {"cell": {"a": 13.54, "b": 6.262, "c": 6.108, "beta": 104.76}, "sites": [["La", "8f", 0.1006, 0.2146, 0.0754], ["C", "8f", 0.1526, 0.2736, 0.6116], ["O", "4e", 0, 0.9741, 0.25], ["N", "8f", 0.0922, 0.3823, 0.4705], ["N", "8f", 0.2084, 0.1582, 0.7523]], "relaxed_in": "r²SCAN", "starting_structure": "a measured one from the Crystallography Open Database", "slab": {"atoms": 72, "thickness_A": 20.3, "surface_cell": {"a": 6.26, "b": 8.48, "gamma": 111.7}}}, "values": {"surface_energy_J_per_m2": 0.73, "ionisation_energy_eV": 4.76, "electron_affinity_eV": 1.06, "ionisation_energy_hse06_eV": 5.24, "electron_affinity_hse06_eV": 0.7, "gap_at_face_eV": 3.7, "tensile_surface_stress_averaged_over_directions_N_per_m": 0.5, "outer_atoms_move_out_from_slab_middle_A": {"La": -0.29}}, "ground_state": {"method": "r²SCAN", "program": "dft", "energy_above_hull_meV_per_atom": 0, "magnetic_order": "none"}, "run_times": {"this_property": ["The learned potential PET-OMat, first guess at the structure, which DFT may not use (18 atoms): 7 s on 4 vCPUs (Intel Xeon).", "The learned potential PET-OMat, screening and relaxations of candidate slabs, 3 runs (at most 128 atoms): from 1.9 min (1 face) to 6.6 min (14 faces) on 16 vCPUs, summing to 11 min.", "r²SCAN relaxation in a fixed cell (36 atoms, 9 k-points, cell with vacuum, 7 steps): 18 s on 16 vCPUs (AMD EPYC).", "r²SCAN single point (36 atoms, 16 k-points, cell with vacuum): 12 s on 16 vCPUs (AMD EPYC).", "r²SCAN single point (18 atoms, 4×4×4 k-mesh): 14 s on 4 vCPUs (AMD EPYC).", "r²SCAN relaxation in a fixed cell, 5 runs (cell with vacuum): from 22 s (54 atoms, 6 k-points, 7 steps) to 39 s (54 atoms, 9 k-points, 7 steps) on 16 vCPUs (AMD EPYC), summing to 2.4 min.", "r²SCAN single point, 6 runs (cell with vacuum): from 11 s (54 atoms, 4 k-points) to 22 s (72 atoms, 12 k-points) on 16 vCPUs (AMD EPYC), summing to 98 s.", "r²SCAN single point, 4 runs: from 17 s to 25 s (both of those: 36 atoms, 4 k-points, cell with vacuum) on 4 vCPUs (AMD EPYC), summing to 76 s.", "r²SCAN single point with band energies, 3 runs (cell with vacuum): from 39 s (54 atoms, 16 k-points, bands at 16 k-points) to 63 s (72 atoms, 12 k-points, bands at 20 k-points) on 16 vCPUs (AMD EPYC), summing to 2.5 min.", "r²SCAN single point with band energies, 2 runs (18 atoms, bands at 1 k-point): 8 s (24 k-points) and 10 s (32 k-points) on 4 vCPUs (AMD EPYC).", "HSE06 single point with band energies (18 atoms, 24 k-points, bands at 4 k-points): 13 s on 16 vCPUs (AMD EPYC).", "HSE06 single point, 3 runs (4 k-points, cell with vacuum): from 22 s (36 atoms) to 39 s (54 atoms) on 16 vCPUs (AMD EPYC), summing to 92 s.", "Together these used 5.4 vCPU-hours.", "These runs were for 3 cuts of its faces together."]}}